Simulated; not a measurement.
{"formula": "NaBa3SbO6", "space_group": "R-3c", "property": "Bader charges", "method": {"name": "r²SCAN, with Bader's analysis of the density", "program": "our DFT code", "known_error": "In our tests on over 100 crystals, our DFT code's and VASP's mean charges of an element differed by 0.01 e in the median, and by about 0.3 e at most, in perchlorates, where our DFT code's match a calculation with all the electrons."}, "notes": ["A Bader charge is not an oxidation state: in a salt it's usually smaller, and in an alloy it also counts how the atoms share the space.", "Our own script averages the atoms' charges, and gives any maximum of the density on a bond between two like atoms of a non-metal or metalloid to those atoms.", "The values leave out spin–orbit coupling.", "The remaining notes are on the crystal's structure and ground state.", "The gap in r²SCAN is typically 20 to 30% too narrow, by our tests."], "values": {"mean_charges_e": {"Na": 0.86, "Ba": 1.56, "Sb": 2.91, "O": -1.41}, "mean_basin_volumes_Å3": {"Na": 8.5, "Ba": 24.1, "Sb": 9.1, "O": 15.4}}, "structure": {"cell": {"a": 10.283, "c": 11.958}, "sites": [["Na", "6a", 0, 0, 0.25], ["Ba", "18e", 0.3502, 0, 0.25], ["Sb", "6b", 0, 0, 0], ["O", "36f", 0.0176, 0.1677, 0.4012]], "relaxed_in": "r²SCAN", "starting_structure": "a calculated one from the Materials Project"}, "ground_state": {"method": "r²SCAN", "program": "our DFT code", "energy_above_hull_meV_per_atom": 0, "magnetic_order": "none"}, "run_times": {"this_property": ["Our DFT code, r²SCAN single point with Bader charges (22 atoms, 112 k-points): 28 s on 4 vCPUs (AMD EPYC)."]}}